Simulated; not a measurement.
{"material": "amorphous Sn₁₃Sb₆Ge₅Se₇₆", "nominal_atomic_percent": {"Ge": 5.0, "Sb": 6.0, "Se": 76.0, "Sn": 13.0}, "how_its_cells_were_made": "A learned potential (a NEP) cooled 6 melts of about 100 atoms (starting temperature 1200 K) at 0.7 K/ps, under 0.3 GPa, and another, PET-MAD, annealed them. VASP, in r²SCAN+rVV10 without spin, then relaxed each glass's atoms and volume at 0 K. The melts were cooled under a load, which was chosen to bring six trial glasses near their measured densities. So fast a quench leaves more disorder than a real glass has, and the composition may really crystallise or unmix.", "cells": 6, "density": {"method": "The volume that VASP's r²SCAN+rVV10 gave after the learned potential's quench.", "known_error": "It was about 4% under the measured density in 32 chalcogenide glasses and films.", "g_per_cm3": 4.74}, "thermal_conductivity": {"method": "Calculated by the harmonic theory of Allen and Feldman, in r²SCAN+rVV10 without spin, by our plane-wave PAW DFT code. That relaxed each cell's atoms again at its volume, to 0.003 eV/Å, and found its force constants by perturbation theory, at 300 eV and Γ. They were interpolated to 4×4×4 wavevectors, with the long-ranged forces of the Born charges. Those forces are left out in cells 2 and 3, and the levels there are smeared by 0.05 eV. A mode's diffusivity sums its couplings to the others by the heat flux, and we gave that sum's delta function a Gaussian's standard deviation of 0.34 to 0.36 meV, which is four spacings of the lower half of the modes. The modes have Bose–Einstein statistics, and the structure is frozen at every temperature. Anharmonicity, the long free paths of sound waves, any electrons' heat and a film's interfaces are left out.", "known_error": "It usually reads low, and it failed its check on changes. For about 35 chalcogenide glasses and films at room temperature, it gave a median of about 0.75 of the measured value, and 0.6 to 1.15 for eight in ten. Most bulk selenides read about 0.7, as did Ge₂Sb₂Te₅, the best-measured film, while one laboratory's films and two Te-rich glasses mostly read high. It followed the changes among bulk Ge–Ga–Se glasses, but among like tellurides it did worse than assuming none. Other temperatures are unchecked, and many such glasses soften or crystallise below 600 K.", "numerical_tests": "In tests on about ten chalcogenide cells, another k-point moved the value at 300 K by up to 4%, and the recommended 500 eV by about 1% at most. Leaving out the Born charges' forces lowered it by 2 to 6%. VASP's force constants, with our own sum, gave 7% more in one cell. Twice the atoms moved GeSe₂'s by −1 ± 3%.", "at_300_k_w_per_m_k": 0.14, "its_standard_error_over_the_cells": 0.003, "by_cell_at_300_k_w_per_m_k": {"1": 0.144, "2": 0.135, "3": 0.146, "4": 0.132, "5": 0.147, "6": 0.137}, "thermal_diffusivity_at_300_k_mm2_per_s": 0.107, "by_temperature_w_per_m_k": {"100 K": 0.129, "150 K": 0.135, "200 K": 0.138, "250 K": 0.139, "300 K": 0.14, "400 K": 0.141, "500 K": 0.141, "600 K": 0.141}, "notes_on_the_results": {"cautions": ["Cell 3: Its response to a field was very uneven, or off by over 10% by the program's estimate, so it was run again without the field."]}}, "minimum_thermal_conductivity": {"method": "Cahill and Pohl's formula, for comparison, with the speeds of sound from Voigt's averages of VASP's r²SCAN+rVV10 elastic constants. For those a learned potential proposed how the ions follow a strain.", "known_error": "It reads high. For about 35 chalcogenides, the value at 300 K was a median 1.3 times the measured one, and 1.1 to 2.1 for eight in ten. Such cells' Young's moduli average about 14% under the measured ones, so the speeds are probably a little low.", "longitudinal_and_transverse_speeds_km_per_s": [2.24, 1.2], "at_300_k_w_per_m_k": 0.26, "at_high_temperature_w_per_m_k": 0.27}, "thermodynamics": {"method": "Our harmonic sums over the same r²SCAN+rVV10 modes of our DFT code, at constant volume.", "known_error": "They weren't checked against measurements. They leave out anharmonicity, expansion, the glass transition and the configurational entropy.", "heat_capacity_j_per_g_k": {"100 K": 0.21, "150 K": 0.245, "200 K": 0.262, "250 K": 0.271, "300 K": 0.276, "400 K": 0.281, "500 K": 0.284, "600 K": 0.285}, "vibrational_entropy_at_300_k_j_per_k_and_mole_of_atoms": 43.4, "zero_point_energy_mev_per_atom": 24.5}, "vibrations": {"method": "Our sums over the same harmonic r²SCAN+rVV10 modes and Allen–Feldman diffusivities of our DFT code, with the cells pooled. A participation ratio is 1 where all atoms share a mode's energy equally.", "known_error": "They weren't checked against measurements. In four cells of various glasses, VASP's wavenumbers agreed within about 5 cm⁻¹ (root mean square). So small a cell describes the lowest band poorly, and overstates a localised mode's participation ratio.", "columns": ["per cent of the modes", "their mean diffusivity in mm²/s", "per cent of the conductivity at 300 K", "their mean participation ratio at Γ", "per cent of the infrared intensity at Γ, by the Born charges of cells 1, 4, 5 and 6"], "by_wavenumber_per_cm": {"0 to 20": [2.9, 0.444, 12.4, 0.4, 0.3], "20 to 40": [9.8, 0.259, 24.8, 0.48, 1.7], "40 to 60": [12.3, 0.185, 22.1, 0.48, 3.4], "60 to 80": [12.0, 0.142, 16.5, 0.44, 4.6], "80 to 100": [10.4, 0.106, 10.6, 0.41, 5.4], "100 to 120": [8.2, 0.069, 5.4, 0.32, 4.2], "120 to 140": [4.0, 0.027, 1.0, 0.15, 2.9], "140 to 160": [1.9, 0.01, 0.2, 0.07, 3.0], "160 to 180": [4.4, 0.022, 0.9, 0.12, 9.3], "180 to 200": [6.5, 0.025, 1.5, 0.14, 14.6], "200 to 220": [6.3, 0.03, 1.7, 0.15, 17.6], "220 to 240": [7.2, 0.025, 1.6, 0.15, 12.8], "240 to 260": [6.1, 0.015, 0.8, 0.11, 7.0], "260 to 280": [5.0, 0.007, 0.3, 0.06, 5.4], "280 to 300": [2.1, 0.006, 0.1, 0.04, 5.9], "300 to 320": [0.8, 0.005, 0.0, 0.04, 2.0]}}, "dielectric_response": {"method": "Perturbation theory in r²SCAN+rVV10 by our DFT code, on one shifted k-point, with the ions' part from the harmonic modes at Γ. One soft mode can dominate that part in a cell, so these are medians over cells 1, 4, 5 and 6.", "known_error": "These weren't checked against measurements, and defect levels in a quenched cell's gap can inflate them. In 99 chalcogenide cells the electronic constant was a median 6% above that of a method in VASP, and the static one 9%. In cells 1 and 5, the program warned that the k-points may be too few for this response.", "electronic_dielectric_constant": 8.61, "static_dielectric_constant": 15.0, "mean_born_charges_e": {"Ge": 2.54, "Sb": 2.74, "Se": -0.91, "Sn": 3.1}}, "run_times": ["r²SCAN+rVV10 relaxation, perturbation theory with a field and Allen–Feldman sums in our DFT code, 5 runs (100 atoms): 809 to 1,211 s each on 16 vCPUs (AMD EPYC).", "r²SCAN+rVV10 relaxation, perturbation theory and Allen–Feldman sums in our DFT code, 2 runs (100 atoms): 927 to 1,111 s each on 16 vCPUs (AMD EPYC)."]}